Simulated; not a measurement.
{"formula": "Ni7GeP2", "space_group": "I4/mmm", "property": "electric field gradients and quadrupole couplings", "method": {"name": "r²SCAN", "program": "our DFT code", "known_error": "In our tests on 74 crystals, none a known magnet or with a U, 83 quadrupole couplings lay typically 10% from the measured ones, but small ones can be far off, and in four salts with nearly degenerate d orbitals Fe's Mössbauer splittings were mostly 1.6 to 3 times too large."}, "notes": ["The gradients are for atoms at rest. Vzz is the tensor's principal value of largest size. A coupling is the size of eQVzz/h, for the isotope's tabulated quadrupole moment Q (Stone, IAEA, INDC(NDS)-0833, 2021). A site's number counts its element's sites in the structure's order.", "The gradients are those of the magnetic state, whose order, uneven filling of the orbitals or slight distortion can give a site a gradient or an asymmetry that the structure's symmetry forbids. Where it makes a site's atoms differ, the largest is given. An NQR line leaves out the hyperfine field of that order, which would split it."], "caution": "Some of these results are doubtful; see the notes after them.", "values": {"sites": {"Ni1": {"Vzz_1e21_V_per_m2": -2.36, "asymmetry": 0.0, "isotope": "61Ni", "quadrupole_coupling_size_MHz": 9.23, "highest_NQR_line_MHz": 4.61}, "Ni2": {"Vzz_1e21_V_per_m2": 0.25, "asymmetry": 0.0, "isotope": "61Ni", "quadrupole_coupling_size_MHz": 0.98, "highest_NQR_line_MHz": 0.49}, "Ni3": {"Vzz_1e21_V_per_m2": -0.09, "asymmetry": 0.41, "isotope": "61Ni", "quadrupole_coupling_size_MHz": 0.36, "highest_NQR_line_MHz": 0.185}, "Ge": {"Vzz_1e21_V_per_m2": -1.42, "asymmetry": 0.0, "Vzz_axis": "along c", "isotope": "73Ge", "quadrupole_coupling_size_MHz": 6.74, "highest_NQR_line_MHz": 1.12}, "P": {"Vzz_1e21_V_per_m2": 0.99, "asymmetry": 0.0}}}, "structure": {"cell": {"a": 3.622, "c": 17.4}, "sites": [["Ni", "2a", 0, 0, 0], ["Ni", "4d", 0, 0.5, 0.25], ["Ni", "8g", 0, 0.5, 0.1001], ["Ge", "2b", 0, 0, 0.5], ["P", "4e", 0, 0, 0.1724]], "relaxed_in": "r²SCAN", "starting_structure": "a calculated one from the Alexandria database"}, "ground_state": {"method": "r²SCAN", "program": "our DFT code", "energy_above_hull_meV_per_atom": 2, "magnetic_order": "ferromagnetic", "kind_of_order_is_decided_in_this_method": false}, "notes_on_the_results": {"notes": ["By Löwdin's projections, Ge's p orbital along the axis of Vzz holds 1.12 electrons, and the two across it 1.07 each on average. These counts move charge from anions to cations, so they compare only between sites with like neighbours, and to about 0.03 electron. In our tests an imbalance of under 0.2 electron followed the gradient poorly.", "The gradient at Ni1, Ni2 and Ni3 is less sure than the known error says. In our repeats of gradients over 0.3 × 10²¹ V/m² that passed our other checks, our DFT code's and VASP's sizes differed by over a quarter at 17 of 48 sites of Ni and 12 of 44 of Ir, against 4% of all others.", "At Ni1, Ni2, Ni3 and P, a coarser mesh of k-points may change the gradient by up to a quarter, or by 0.04 × 10²¹ V/m² where it is small.", "The remaining notes are on the crystal's structure and ground state.", "The magnetic order is undecided, since the lowest states are too close to rank with confidence. DFT often gives a metal weak moments that the real one lacks, so this one's may not be real."]}, "run_times": {"this_property": ["Our DFT code, r²SCAN single point with electric field gradients, 2 runs (10 atoms, spin-polarised): 74 s (1,944 k-points) and 2.3 min (3,456 k-points) on 16 vCPUs (AMD EPYC).", "Our DFT code, r²SCAN single point (10 atoms, 800 k-points, spin-polarised): 2.6 min on 4 vCPUs (AMD EPYC).", "Together these used 67 vCPU-minutes."]}}